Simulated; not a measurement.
{"formula": "TlAgMgSe2", "space_group": "Cmme", "property": "refractive index and optical absorption", "method": {"name": "r²SCAN+rVV10 by independent particles, moved to HSE06's gap, without excitons, local fields, phonons or spin–orbit coupling", "program": "dft", "known_error": "In our tests on 54 crystals with direct gaps over 1.2 eV, it missed the refractive index measured below the gap by 3% on average, while Abbe numbers were about a quarter too high, and absorption near the edge was often only half the measured."}, "notes": ["If p, d or f levels of Tl form a band edge, spin–orbit coupling mixes them, which can shrink the spread between polarisations.", "The onsets share the error of HSE06's gap. In our tests on 80 compounds of Cu or Ag, HSE06 missed the measured gap by 0.35 eV on average, and was usually too narrow.", "Coordinates of k are in the reciprocal axes of the conventional cell.", "The remaining notes are on the crystal's structure and ground state.", "r²SCAN+rVV10 puts Cu's and Ag's filled d levels too high, so such a compound's gap is typically 0.6 to 1.1 eV too narrow, and can close.", "With spin–orbit coupling a gap in r²SCAN+rVV10 is usually too narrow, so it needn't be nearer the real one than the gap without."], "caution": "Some of these results are doubtful; see the notes after them.", "values": {"refractive_index_at_long_wavelengths": 2.66, "electronic_permittivity": 7.06, "refractive_index_at_589_nm": 2.98, "refractive_index_at_589_nm_by_polarisation": {"along a": 2.98, "along b": 2.96, "along c": 3.02}, "birefringence_at_long_wavelengths": 0.035, "birefringence_at_589_nm": 0.066, "abbe_number": null, "onset_of_direct_absorption_at_1_per_μm_eV": 2.11, "onset_above_band_gap_eV": 0.27, "onset_of_direct_absorption_at_10_per_μm_eV": 3.01, "direct_absorption_at_589_nm_per_μm": 0.99, "efficiency_of_an_ideal_solar_cell_0.5_μm_thick_by_direct_absorption_percent": 17.1}, "structure": {"cell": {"a": 6.15, "b": 13.844, "c": 6.171}, "sites": [["Tl", "4g", 0, 0.25, 0.2345], ["Ag", "4c", 0, 0, 0], ["Mg", "4b", 0.25, 0, 0.5], ["Se", "8m", 0, 0.1199, 0.703]], "relaxed_in": "r²SCAN+rVV10", "starting_structure": "a calculated one from the Alexandria database"}, "ground_state": {"method": "r²SCAN+rVV10", "program": "dft", "energy_above_hull_meV_per_atom": 88, "magnetic_order": "none"}, "notes_on_the_results": {"notes": ["Every transition is moved up by 0.43 eV, which makes the least direct gap 1.98 eV, as in HSE06. The band gap in HSE06 is 1.84 eV, and without phonons nothing is absorbed between the two.", "The transition across r²SCAN+rVV10's least direct gap, at a point near k = (0, 0.31, 0), is allowed: its Kane energy 2|p|²/m is 1.01 eV, as a mean over polarisations (0.00 along a, 0.00 along b and 3.0 along c).", "Some polarisation reaches 1 per μm at 2.00 eV, and at 2.42 eV all of them do, a spread of 0.42 eV. By axis, it is first reached at 2.42 eV along a, 2.38 eV along b and 2.00 eV along c.", "Up to 9 eV, the mean ε₂, smoothed by 0.1 eV, has a peak of 12 at 4.7 eV.", "Light of 589 nm lies above the direct gap, so the index there is the real part of a complex one, which we haven't tested and which can change fast with the wavelength. The mean index rises by 0.2998 from 656 to 486 nm, for an Abbe number of 6.6, which doesn't count, since the crystal absorbs at or near those wavelengths.", "Sunlight (AM1.5G) offers 18.6 mA/cm² above the band gap of 1.84 eV, of which a film 500 nm thick on a mirror, with no reflection at its front, absorbs 12.2 by direct transitions. With only the radiative loss of a perfect absorber with that gap, a film's efficiency would be 17.1%.", "Spin–orbit coupling, which is left out, narrows the least direct gap by 0.11 eV, and may move the onsets by as much.", "The remaining notes are on the crystal's structure and ground state.", "The crystal's relaxation began in space group P2/c with 10 atoms in the primitive cell, and ended within 0.03 Å of the higher symmetry of space group Cmme."]}, "run_times": {"this_property": ["HSE06 single point with band energies (10 atoms, 60 k-points, bands at 6 k-points): 41 s on 16 vCPUs (Intel Xeon).", "r²SCAN+rVV10 single point with independent-particle optics (10 atoms, 72 k-points, 36-point k-mesh for the optics, 122 bands, k·p interpolation between the k-points): 87 s on 4 vCPUs (Intel Xeon).", "r²SCAN+rVV10 single point with independent-particle optics (10 atoms, 72 k-points, 1 k-point for the optics, 19 empty bands): 39 s on 4 vCPUs (Intel Xeon).", "Together these used 19 vCPU-minutes."]}}